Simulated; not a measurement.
{"formula": "PtN2S2", "space_group": "C2/m", "property": "infrared spectrum", "method": {"name": "r²SCAN+rVV10, from the harmonic vibrations at Γ and the Born charges, with the response to a field in r²SCAN", "program": "dft", "known_error": "In our tests of r²SCAN on 200 measured infrared and Raman lines of 41 crystals, half of the frequencies were within 1.6% and nine in ten within 7%, soft ones worst, but no intensity was compared with a measurement."}, "notes": ["By symmetry, the optical modes are 4Ag + 2Bg, seen in Raman spectra alone; and 2Au + 4Bu, seen in infrared spectra alone.", "Only a few kinds of bond are examined in naming a mode's motion, so it may also stretch others.", "The lines are at their harmonic, transverse frequencies. Stability away from Γ wasn't calculated. Intensities are areas, averaged over directions and for a mole of the formula as it's written. A relative one has the largest as 100, and is null where symmetry forbids the line. Brackets give the direction of the field that is absorbed. Only the main shares of the kinetic energy are given.", "The values leave out spin–orbit coupling.", "The remaining notes are on the crystal's structure and ground state.", "The gap in r²SCAN+rVV10 is typically 20 to 30% too narrow, by our tests."], "caution": "Some of these results are doubtful; see the notes after them.", "structure": {"cell": {"a": 6.117, "b": 3.528, "c": 9.237, "beta": 95.18}, "sites": [["Pt", "2a", 0, 0, 0], ["N", "4i", 0.0416, 0, 0.45], ["S", "4i", 0.3149, 0, 0.8651]], "relaxed_in": "r²SCAN+rVV10", "starting_structure": "a calculated one from the Alexandria database"}, "values": {"infrared_active_lines": 6, "strongest_line_cm-1": 319, "its_intensity_km_per_mol": 152, "total_intensity_km_per_mol": 296, "highest_polar_longitudinal_frequency_cm-1": 333, "lines": [{"frequency_cm-1": 42, "symmetry": "Bu (⊥ b)", "relative_intensity": 0, "raman_active": false, "kinetic_energy": "N 90%", "motion": "shifts N₂ groups"}, {"frequency_cm-1": 46, "symmetry": "Au (∥ b)", "relative_intensity": 0, "raman_active": false, "kinetic_energy": "N 90%", "motion": "shifts N₂ groups"}, {"frequency_cm-1": 72, "symmetry": "Bg", "relative_intensity": null, "raman_active": true, "kinetic_energy": "N 100%", "motion": "turns N₂ groups"}, {"frequency_cm-1": 76, "symmetry": "Bu (⊥ b)", "relative_intensity": 0, "raman_active": false, "kinetic_energy": "N 90%", "motion": "shifts N₂ groups"}, {"frequency_cm-1": 100, "symmetry": "Ag", "relative_intensity": null, "raman_active": true, "kinetic_energy": "N 100%", "motion": "turns N₂ groups"}, {"frequency_cm-1": 302, "symmetry": "Ag", "relative_intensity": null, "raman_active": true, "kinetic_energy": "S 100%", "motion": "stretches Pt–S"}, {"frequency_cm-1": 303, "symmetry": "Bg", "relative_intensity": null, "raman_active": true, "kinetic_energy": "S 100%", "motion": "stretches Pt–S"}, {"frequency_cm-1": 319, "symmetry": "Bu (⊥ b)", "relative_intensity": 100, "raman_active": false, "kinetic_energy": "S 75%, Pt 25%", "motion": "stretches Pt–S"}, {"frequency_cm-1": 320, "symmetry": "Au (∥ b)", "relative_intensity": 94, "raman_active": false, "kinetic_energy": "S 76%, Pt 24%", "motion": "stretches Pt–S"}, {"frequency_cm-1": 332, "symmetry": "Bu (⊥ b)", "relative_intensity": 0, "raman_active": false, "kinetic_energy": "S 76%, Pt 24%", "motion": "stretches Pt–S"}, {"frequency_cm-1": 344, "symmetry": "Ag", "relative_intensity": null, "raman_active": true, "kinetic_energy": "S 100%", "motion": "stretches Pt–S"}, {"frequency_cm-1": 2400, "symmetry": "Ag", "relative_intensity": null, "raman_active": true, "kinetic_energy": "N 100%", "motion": "stretches N–N"}]}, "ground_state": {"method": "r²SCAN+rVV10", "program": "dft", "energy_above_hull_meV_per_atom": 20, "magnetic_order": "none"}, "notes_on_the_results": {"notes": ["The second strongest line, at 320 cm⁻¹, is 94% as strong as the strongest, so a small error could make them change places.", "The Born charges, as means over directions and each element's atoms, are 1.83 for Pt, −0.01 for N and −0.90 for S. A line's dipole needn't follow from the mean Born charges, since their principal values run from 0.04 to 2.75 for Pt and from −1.37 to −0.01 for S."]}, "run_times": {"this_property": ["r²SCAN+rVV10 finite-difference Γ-point phonons with their ground state (5 atoms, 192 k-points): 21 s on 16 vCPUs (AMD EPYC).", "r²SCAN DFPT permittivity and Born charges with their ground state (5 atoms, 192 k-points, further k-points of its own for the field's response): 14 s on 16 vCPUs (AMD EPYC).", "Together these used 9.3 vCPU-minutes."]}}